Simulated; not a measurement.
{"property": "formation energy and charge levels of a defect in a 2D semiconductor or insulator", "host": "monolayer h-BN (honeycomb)", "formula": "BN", "defect": "an adatom of H", "symbol": "H_ad", "series": ["Adatoms on monolayer h-BN, with what is put in changing", "Monolayers with H as an adatom, with the host changing"], "method": "Plane-wave PAW DFT in our DFT code, on a free-standing monolayer that repeats only in its plane, with no symmetry and no vibrations. r²SCAN+rVV10 made 79 rough relaxations in a cell of 50 sites at one k-point, from different sites, remade bonds, random moves and net spins, and from the lowest neutral shapes among 120 relaxations in the learned potential PET-MAD and in another. r²SCAN+rVV10 relaxed the lowest few at each charge in the main cell of 162 sites at Γ, and HSE06, which has no dispersion here, relaxed the lowest few of those, and each charge's shape at the next. r²SCAN+rVV10 also tried HSE06's lowest. rev-vdW-DF2 relaxed only r²SCAN+rVV10's lowest, or failing that HSE06's. Each of these three functionals has its own lattice, which is held. Forces were brought under 0.025 eV/Å. The charges from −2 to +2 were tried. The screened hybrid is a single point on HSE06's structure. It is r²SCAN with a share of exact exchange that follows the sheet's calculated screening, from 18% at short range to 100% at long range. Spin–orbit coupling is only in the values that name it, which are single points with any moment along the normal. Each listed charge's lowest state in the main cell was tested by our DFT code's search for lower electronic states. A charged cell is corrected to a lone defect by our own form of the dielectric-slab correction (after Komsa and others, Phys. Rev. X 4, 031044), with r²SCAN+rVV10's static polarisabilities and the far atoms' potentials. VASP 6.6.1 repeated r²SCAN+rVV10's structures as single points.", "lab_check_and_known_error": "This kind missed its lab check for levels, sites and ionisation energies, and passed it for the type of doping. The levels were measured by tunnelling in Mo and W dichalcogenides on substrates, while these sheets are free, and are themselves uncertain by 0.1 to 0.35 eV. With spin–orbit shifts added, HSE06's one-electron levels missed 21 measured depths by 0.30 eV on average (14% of the gap, against a mark of 10%), mostly by being shallower, and ordered 87% of clearly different pairs rightly. Its charge transition levels missed 12 by 0.29 eV (15%), the screened hybrid's by 0.27 (14%), and both ordered only 55% rightly. HSE06 had the measured type of doping in 24 of 26 cases, and the site, shape or spin in 10 of 14, some of them measured on thicker crystals, and two hosts' ionisation energies missed by 3% on average. Before doubtful measurements were set aside those were 25 of 29, 10 of 15 and, for three hosts, 6%. No formation energy was checked against a measurement. In r²SCAN+rVV10, and mostly in Mo and W dichalcogenides, a cell about twice as large moved formation energies and levels by 0.02 eV on average (under 1% of the mean energy or gap), though a shallow carrier's can move by 0.2. In that functional VASP repeated 49 formation energies to 0.02 eV on average (0.7% of their mean size), and 99 levels to under 0.01 eV (0.3% of the gap). In 59 cases from across this kind, a search with three times the starts found an HSE06 state that was over 0.1 eV lower (4% of a typical gap) at 10 of 195 charges, by up to 0.85 eV, though at none in a Mo or W dichalcogenide.", "definitions": "A defect counts as named while its guests stay near their sites and no other atom leaves its own by most of a bond. Other defects of the same atoms, such as swaps, weren't searched in full. Charge transition levels are thermodynamic, between the lowest shapes and spins found at each charge, and include the weakly screened energy of charging a sheet in vacuum. Of the band gaps, only the screened hybrid's and G₀W₀'s have that energy too, so a level just beyond another method's edge (a negative depth) can be inside a free sheet's gap. The screened hybrid's depths can be a few tenths of an eV too large, as its gap is mostly wider than G₀W₀'s and lacks spin–orbit coupling. A substrate or a dielectric would narrow the gap, and make donors and acceptors shallower. A carrier spreads over the cell if its mean weight on the outer half of the atoms is over 60% of that on all. A charge that is only such a carrier isn't counted, and a method that doesn't hold a charge has no value for its levels. A defect that is positive at mid-gap acts as a donor, and one that is negative as an acceptor, while a neutral one may still be a deep trap. There two charges are given where a level lies within 0.1 eV, and a neutral defect's spread carrier counts as given up. The screening length is 2π times the in-plane polarisability. One-electron levels are Kohn–Sham eigenvalues above that method's valence band, aligned by the far atoms with no charge correction. They're among the ten bands on either side of the last filled one, less those that spread over the cell. Without spin or spin–orbit coupling each holds two electrons. HSE06's solid reservoirs have r²SCAN+rVV10's cells, which are scaled to its own minimum unless they hold layers, chains or molecules. In a limit that is rich in one of the host's elements, the monolayer sets the other's, and no further compound is considered. A method in which the monolayer is unstable against its elements has no such limits. Heights count from the bent sheet, and nearest atoms are in Å from the defect's middle, with z along the normal. Moments are Hirshfeld's. A small v is a vacancy.", "notes": ["The bottom of this sheet's conduction band is a weakly bound state near the vacuum level, so depths from it are less sure.", "H_ad(0) is counted, in r²SCAN+rVV10 and the runs that start from it, with another shape. There: One H lies 2.58 Å from the sheet's middle plane, in line with a site of B along the normal, with 1 B at 2.58 Å. No covalent bond's length joins the H to the sheet.", "At the charge +2, r²SCAN+rVV10 didn't hold a further hole at the defect.", "At the charge -2, r²SCAN+rVV10 didn't hold a further electron at the defect."], "host_values": {"lattice_constants_Å": {"HSE06": [2.495], "r²SCAN+rVV10": [2.499], "rev-vdW-DF2": [2.509]}, "bonds_in_HSE06_Å": {"B–N": [1.44]}, "band_gap_eV": {"HSE06": 5.67, "screened hybrid": 7.72, "r²SCAN+rVV10": 5.21, "rev-vdW-DF2": 4.36, "r²SCAN+rVV10 with spin–orbit coupling": 5.21, "G₀W₀ from r²SCAN, on HSE06's structure": 7.34}, "valence_band_from_the_vacuum_eV": {"HSE06": -6.57, "screened hybrid": -7.85, "r²SCAN+rVV10": -6.04, "rev-vdW-DF2": -5.97, "r²SCAN+rVV10 with spin–orbit coupling": -6.04}, "static_screening_length_in_r²SCAN+rVV10_Å": 8.6, "formation_energy_eV_per_formula_unit": {"HSE06": -2.67, "r²SCAN+rVV10": -2.69, "rev-vdW-DF2": -2.55}}, "formation_energy_when_neutral_eV": {"caution": "Some of these results are doubtful; see the notes after them.", "from H₂ gas": {"HSE06": 2.26, "r²SCAN+rVV10": 2.26, "rev-vdW-DF2": 2.36, "r²SCAN+rVV10 in VASP": 2.26}, "notes_on_the_results": {"caution": ["At the charge 0, r²SCAN+rVV10 has another shape or spin than HSE06, and rev-vdW-DF2 starts from that."]}}, "energy_released_as_the_free_neutral_atom_joins_the_sheet_eV": {"HSE06": 0.0, "r²SCAN+rVV10": 0.07, "rev-vdW-DF2": 0.07}, "charge_with_the_Fermi_level_at_mid_gap": {"HSE06": "0", "screened hybrid": "+1 or 0", "r²SCAN+rVV10": "-1", "rev-vdW-DF2": "-1"}, "charges_stable_within_the_gap": {"HSE06": [1, 0, -1], "screened hybrid": [1, 0, -1]}, "charge_transition_levels": [{"transition": "(+1/0)", "caution": "Some of these results are doubtful; see the notes after them.", "from_the_vacuum_eV": {"HSE06": -4.04, "screened hybrid": -4.08, "r²SCAN+rVV10": -4.07, "rev-vdW-DF2": -4.13, "r²SCAN+rVV10 with spin–orbit coupling": -4.07, "r²SCAN+rVV10 in VASP": -4.06}, "above_the_valence_band_eV": {"HSE06": 2.53, "screened hybrid": 3.76, "r²SCAN+rVV10": 1.97, "rev-vdW-DF2": 1.84, "r²SCAN+rVV10 with spin–orbit coupling": 1.97}, "below_the_conduction_band_eV": {"HSE06": 3.14, "screened hybrid": 3.96, "r²SCAN+rVV10": 3.23, "rev-vdW-DF2": 2.52, "r²SCAN+rVV10 with spin–orbit coupling": 3.23}, "notes_on_the_results": {"caution": ["At the charge 0, r²SCAN+rVV10 has another shape or spin than HSE06, and rev-vdW-DF2 starts from that."]}}, {"transition": "(0/-1)", "caution": "Some of these results are doubtful; see the notes after them.", "from_the_vacuum_eV": {"HSE06": -3.59, "screened hybrid": -3.67, "r²SCAN+rVV10": -3.66, "rev-vdW-DF2": -4.03, "r²SCAN+rVV10 with spin–orbit coupling": -3.66, "r²SCAN+rVV10 in VASP": -3.62}, "above_the_valence_band_eV": {"HSE06": 2.98, "screened hybrid": 4.18, "r²SCAN+rVV10": 2.38, "rev-vdW-DF2": 1.94, "r²SCAN+rVV10 with spin–orbit coupling": 2.38}, "below_the_conduction_band_eV": {"HSE06": 2.69, "screened hybrid": 3.54, "r²SCAN+rVV10": 2.82, "rev-vdW-DF2": 2.42, "r²SCAN+rVV10 with spin–orbit coupling": 2.82}, "notes_on_the_results": {"caution": ["At the charge 0, r²SCAN+rVV10 has another shape or spin than HSE06, and rev-vdW-DF2 starts from that."]}}], "agreement_of_the_methods": "HSE06, r²SCAN+rVV10 and rev-vdW-DF2 agree on the sign of the formation energy from the elements, and span 0.10 eV, or 4% of the largest. HSE06, screened hybrid, r²SCAN+rVV10 and rev-vdW-DF2 disagree on its charge at mid-gap, though a level lies close to there. From the vacuum, the 4 functionals' (+1/0) levels span 0.09 eV, or 2% of HSE06's gap. From the vacuum, the 4 functionals' (0/-1) levels span 0.44 eV, or 8% of HSE06's gap.", "states": [{"charge": 1, "method": "HSE06", "net_spin_μB": 0, "structure": "One H lies 1.33 Å from the sheet's middle plane, in line with a site of N along the normal, with 1 N at 1.03 Å. The sheet bends by 0.3 Å across the cell.", "Bader_charges_e": ["H +0.43"], "one_electron_levels_in_the_gap_eV": {"HSE06": ["4.51: empty, 57% on B, 24% on N, 19% on H", "5.23: empty, 47% on B, 29% on N, 24% on H", "5.32 (×2): empty, 70% on B, 25% on N, 5% on H"], "r²SCAN+rVV10 with spin–orbit coupling": ["3.82 (×2): empty", "4.56 (×4): empty", "4.68 (×2): empty", "5.06 (×4): empty", "5.18 (×2): empty"]}, "charge_correction_eV": 0.92, "nearest_atoms": ["H 0.00 0.00 1.64", "N 0.00 0.00 0.62", "B 0.00 -1.51 0.31", "B 1.31 0.76 0.31", "B -1.31 0.76 0.31", "N 1.24 -2.16 0.22", "N 2.50 0.01 0.22", "N -1.25 -2.16 0.22", "N -2.50 0.01 0.23", "N 1.25 2.16 0.22", "N -1.25 2.16 0.23"]}, {"charge": 0, "method": "HSE06", "net_spin_μB": 1, "structure": "One H lies 3.67 Å from the sheet's middle plane, leaning from its nearest atom, with 1 B at 3.70 Å. No covalent bond's length joins the H to the sheet.", "largest_moments_μB": ["H 0.98"], "Bader_charges_e": ["H +0.00"], "one_electron_levels_in_the_gap_eV": {"HSE06": [], "r²SCAN+rVV10 with spin–orbit coupling": ["3.12: empty"]}, "nearest_atoms": ["H 0.00 0.00 3.67", "B -0.32 -0.23 0.00", "N -0.32 1.21 0.00", "N 0.92 -0.95 0.00", "N -1.57 -0.95 -0.01"], "next_states_found": [{"higher_by_eV": {"HSE06": 1.02}, "net_spin_μB": 1, "structure": "One H lies 1.50 Å from the sheet's middle plane, in line with a site of N along the normal, with 1 N at 1.09 Å. The sheet bends by 0.2 Å across the cell."}]}, {"charge": -1, "method": "HSE06", "net_spin_μB": 0, "structure": "One H lies 1.71 Å from the sheet's middle plane, in line with a site of B along the normal, with 1 B at 1.24 Å. The sheet bends by 0.5 Å across the cell.", "Bader_charges_e": ["H -0.66"], "one_electron_levels_in_the_gap_eV": {"HSE06": ["0.65 (×2): filled, 82% on N, 18% on B", "1.79: filled, 53% on N, 30% on H, 17% on B"], "r²SCAN+rVV10 with spin–orbit coupling": ["0.68 (×4): filled", "1.76 (×2): filled"]}, "charge_correction_eV": 0.92, "nearest_atoms": ["H 0.00 0.00 2.17", "B 0.00 0.00 0.92", "N 0.00 1.46 0.44", "N 1.27 -0.73 0.44", "N -1.27 -0.73 0.44"]}], "lowest_neutral_shapes_of_the_search": [{"method": "r²SCAN+rVV10, roughly, in the small cell", "above_the_lowest_eV": 0.0, "net_spin_μB": 1, "structure": "One H lies 2.54 Å from the sheet's middle plane, in line with a site of B along the normal, with 1 B at 2.54 Å. No covalent bond's length joins the H to the sheet."}, {"method": "r²SCAN+rVV10, roughly, in the small cell", "above_the_lowest_eV": 0.0, "net_spin_μB": 1, "structure": "One H lies 2.63 Å from the sheet's middle plane, in a hollow, with 3 B at 3.00 (×2) and 3.01 Å. No covalent bond's length joins the H to the sheet."}, {"method": "r²SCAN+rVV10, roughly, in the small cell", "above_the_lowest_eV": 0.0, "net_spin_μB": 1, "structure": "One H lies 2.60 Å from the sheet's middle plane, leaning from its nearest atom, with 1 B at 2.77 Å. No covalent bond's length joins the H to the sheet."}, {"method": "r²SCAN+rVV10, roughly, in the small cell", "above_the_lowest_eV": 0.07, "net_spin_μB": 1, "structure": "One H lies 1.63 Å from the sheet's middle plane, in line with a site of B along the normal, with 1 B at 1.45 Å."}], "run_times": ["r²SCAN+rVV10 single point in our DFT code (50 atoms): 9 s on 4 vCPUs (AMD EPYC).", "r²SCAN+rVV10 rough relaxations of the search, up to eight in turn, in our DFT code, 15 runs (51 atoms): 30 to 1,604 s each on 4 vCPUs (AMD EPYC).", "relaxations with a learned potential, and not DFT (51 atoms): 10 s on one shared H100.", "relaxations with the learned potential PET-MAD, and not DFT (51 atoms): 137 s on 16 vCPUs (AMD EPYC).", "r²SCAN+rVV10 single point in our DFT code, 5 runs (162 to 163 atoms): 25 to 47 s each on 16 vCPUs (AMD EPYC).", "r²SCAN+rVV10 relaxation in our DFT code, 8 runs (163 atoms): 53 to 686 s each on 16 vCPUs (AMD EPYC, Intel Xeon).", "HSE06 single point in our DFT code (162 atoms): 16 s on one H200.", "HSE06 relaxation in our DFT code, 9 runs (163 atoms): 132 to 932 s each on 16 vCPUs (AMD EPYC).", "HSE06 search for a lower electronic state in our DFT code, 3 runs (163 atoms): 598 to 818 s each on 16 vCPUs (AMD EPYC).", "r²SCAN+rVV10 search for a lower electronic state in our DFT code, 4 runs (163 atoms): 72 to 484 s each on 16 vCPUs (AMD EPYC, Intel Xeon).", "screened hybrid single point in our DFT code (162 atoms): 33 s on one H200.", "screened hybrid single point with a search for a lower electronic state in our DFT code, 3 runs (163 atoms): 30 to 73 s each on one H200.", "rev-vdW-DF2 single point in our DFT code (162 atoms): 27 s on 16 vCPUs (AMD EPYC).", "rev-vdW-DF2 relaxation with a search for a lower electronic state in our DFT code, 3 runs (163 atoms): 55 to 94 s each on 16 vCPUs (AMD EPYC).", "r²SCAN+rVV10 spin–orbit single point in our DFT code (162 atoms): 14 s on one H200.", "r²SCAN+rVV10 spin–orbit single point with a search for a lower electronic state in our DFT code, 3 runs (163 atoms): 10 to 20 s each on one H200."]}